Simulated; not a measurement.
{"formula": "K2YInCl6", "space_group": "R3", "property": "refractive index and optical absorption", "method": {"name": "r²SCAN+rVV10 by independent particles, moved to HSE06's gap, without excitons, local fields, phonons or spin–orbit coupling", "program": "dft", "known_error": "In our tests on 54 crystals with direct gaps over 1.2 eV, it missed the refractive index measured below the gap by 3% on average, while Abbe numbers were about a quarter too high, and absorption near the edge was often only half the measured."}, "notes": ["The onsets rest on HSE06's gap, which is too narrow in such halides, and leave out excitons, which lower a real edge and so take back part of that error. In our tests on five, that gap lay from 1.5 eV under the measured edge of absorption to 0.3 above it.", "Coordinates of k are in the reciprocal axes of the conventional cell.", "The remaining notes are on the crystal's structure and ground state.", "The gap of a halide in r²SCAN+rVV10 is typically 25 to 35% too narrow, by our tests."], "values": {"refractive_index_at_long_wavelengths": 1.73, "electronic_permittivity": 2.99, "refractive_index_at_589_nm": 1.77, "refractive_index_at_589_nm_by_polarisation": {"across c": 1.78, "along c": 1.77}, "birefringence_at_long_wavelengths": 0.011, "birefringence_at_589_nm": 0.01, "abbe_number": 23, "onset_of_direct_absorption_at_1_per_μm_eV": 4.51, "onset_above_band_gap_eV": 0.03, "onset_of_direct_absorption_at_10_per_μm_eV": 4.6, "direct_absorption_at_589_nm_per_μm": 0, "efficiency_of_an_ideal_solar_cell_0.5_μm_thick_by_direct_absorption_percent": 0.0}, "structure": {"cell": {"a": 7.656, "c": 19.005}, "sites": [["K", "3a", 0, 0, 0], ["K", "3a", 0, 0, 0.4847], ["Y", "3a", 0, 0, 0.6996], ["In", "3a", 0, 0, 0.2119], ["Cl", "9b", 0.0214, 0.3988, 0.439], ["Cl", "9b", 0.0683, 0.6805, 0.2795]], "relaxed_in": "r²SCAN+rVV10", "starting_structure": "a calculated one from the Alexandria database"}, "ground_state": {"method": "r²SCAN+rVV10", "program": "dft", "energy_above_hull_meV_per_atom": 66, "magnetic_order": "none"}, "notes_on_the_results": {"notes": ["Every transition is moved up by 0.64 eV, which makes the least direct gap 4.49 eV, as in HSE06. That is also its band gap.", "The transition across r²SCAN+rVV10's least direct gap, at the zone-boundary point k = (0, 0, 1.5), is weak: its Kane energy 2|p|²/m is 0.66 eV, as a mean over polarisations (0.00 across c and 2.0 along c). The first transition at that point whose mean Kane energy is 1 eV or more lies 0.28 eV higher.", "The polarisations' onsets lie close together: their spread, from where one reaches 1 per μm to where all do, is 0.06 eV.", "Up to 11 eV, the mean ε₂, smoothed by 0.1 eV, has peaks of 3.4 at 4.9 eV, 1.9 at 5.9 eV, 3.9 at 7.0 eV and 3.1 at 10.1 eV."]}, "run_times": {"this_property": ["HSE06 single point with band energies (10 atoms, 16 k-points, bands at 2 k-points): 24 s on 16 vCPUs (Intel Xeon).", "r²SCAN+rVV10 single point with independent-particle optics (10 atoms, 4×4×4 k-mesh, 103 bands, k·p interpolation between the k-points): 22 s on 4 vCPUs (AMD EPYC).", "r²SCAN+rVV10 single point with independent-particle optics (10 atoms, 4×4×4 k-mesh, 1 k-point for the optics, 32 empty bands): 18 s on 4 vCPUs (AMD EPYC).", "Together these used 9.1 vCPU-minutes."]}}